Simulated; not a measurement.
{"formula": "CsBiCdTe3", "space_group": "Cmcm", "property": "band gap", "method": {"name": "HSE06, without phonons or spin–orbit coupling, but for the values that name the coupling", "program": "dft", "known_error": "In our tests on 56 compounds of Tl, Pb or Bi, HSE06 without spin–orbit coupling missed the measured gap by 0.5 eV on average, and was usually too wide."}, "notes": ["HSE06's band edges were sought on its k-mesh, at points where the ground state's bands lie at or near their edges, and where its own levels pointed to a narrower gap. So a place that symmetry doesn't fix is usually taken from those bands, and is only rough.", "The change that spin–orbit coupling makes to the gap is from HSE06 made self-consistent with it.", "The gap with the coupling is the one to compare with measurement.", "In our tests on 16 gaps under 4 eV, HSE06 with the coupling was 0.2 eV narrower than measured on average, and it can be 1 eV narrower in an ionic crystal.", "Coordinates of k are in the reciprocal axes of the conventional cell.", "The remaining notes are on the crystal's structure and ground state.", "The ground state's two gaps alone don't show whether spin–orbit coupling has inverted the bands."], "structure": {"cell": {"a": 4.581, "b": 16.568, "c": 11.889}, "sites": [["Cs", "4c", 0, 0.2528, 0.25], ["Bi", "4a", 0, 0, 0], ["Cd", "4c", 0, 0.544, 0.25], ["Te", "4c", 0, 0.9379, 0.25], ["Te", "8f", 0, 0.3717, 0.5445]], "relaxed_in": "r²SCAN+rVV10", "starting_structure": "a calculated one, made by putting other elements into a structure from the Materials Project or the Crystallography Open Database and relaxing it with the learned potential PET-OMat"}, "values": {"band_gap_eV": 1.3, "gap_type": "indirect", "valence_top_at": "near k = (0.22, 0, 0)", "conduction_bottom_at": "zone-boundary point k = (0, 1, 0)", "least_direct_gap_eV": 1.5, "least_direct_gap_at": "near k = (0.22, 0, 0)", "band_gap_with_spin_orbit_eV": 0.71, "least_direct_gap_with_spin_orbit_eV": 0.86}, "ground_state": {"method": "r²SCAN+rVV10", "program": "dft", "energy_above_hull_meV_per_atom": 0, "band_gap_eV": 1.03, "band_gap_with_spin_orbit_eV": 0.53, "magnetic_order": "none"}, "run_times": {"this_property": ["HSE06 single point with band energies (12 atoms, 48 k-points, bands at 3 k-points): 25 s on 32 vCPUs (AMD EPYC).", "HSE06 single point with band energies, 2 runs (12 atoms, bands at 6 k-points): 20 s (20 k-points) and 40 s (12 k-points) on 16 vCPUs (AMD EPYC).", "HSE06+SOC single point with band energies (12 atoms, 20 k-points, bands at 2 k-points): 2.2 min on 32 vCPUs (AMD EPYC).", "Together these used 1.7 vCPU-hours."]}}